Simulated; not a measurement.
{"material": "amorphous SiO₂/largely crystalline HfO₂ with an oxide layer of 75% Be and 25% Ce", "family": "dipole layers between amorphous silica and largely crystalline hafnia", "design": {"dopant": "Be", "codopant": "Ce", "share": 25}, "added_cations_1e14_per_cm2": {"Be": 5.44, "Ce": 1.81}, "method": "Learned potentials made this structure. NEP89 quenched the two films, and PET-MAD relaxed them, and then, with every mass set to 25 u, melted the middle of the stack at 5000 K, held it at 3200 K for 4.5 ps, cooled it to 1400 K in 9 ps and then to 100 K, and relaxed it. r²SCAN at 500 eV (PAW, Γ point, dipole correction) then relaxed it for up to 12 steps, towards 0.12 eV/Å. Atoms tagged 0 stayed where the potentials put them, and those tagged 2 moved as one body. The undoped stacks' and crystalline oxides' values were calculated beforehand in the DFT code, with the same PAW files. A threshold shift is the vacuum step of a blank, which is the same stack with a layer of HfO₂, less this stack's.", "check_against_measurements": "This method missed its check: for six elements, differences between mean shifts were 0.32 V off, where 0.25 was allowed and predicting no change gives 0.44. That supports a large change's direction, and not its size. The other quantities are unchecked. No measured shift was compared for Be. No measured shift was compared for Ce.", "limits": "There is no silicon channel, gate metal or fixed charge, and the layer was put at the interface by hand. The potentials have no explicit long-range electrostatics. PET-MAD's energies favour large dipoles more than r²SCAN's do, so it probably exaggerates differences between layers. The slab's free faces can set its gap. The melt's height is fixed by an assumed volume for each oxide, which the added thickness mostly repeats.", "note": "This is one small glass. Its step scatters from glass to glass by 0.6 to 1.2 V, depending on the layer, so only the mean of many is a prediction. A state's shares are as the DFT code divides it among the atoms, and another division would give other shares.", "zero_of_the_shifts": "The blank only adds HfO₂ to HfO₂, which should shift nothing, yet its vacuum step lies 0.26 ± 0.05 V from that of the stack with no layer, for an unknown cause. So the zero of these shifts is unsure by about that much, and those from the blank were mostly more negative than the measured ones. This layer's mean shift is negative from the blank and positive from the stack with no layer, so the calculation doesn't show which way it moves a threshold.", "threshold_shift_of_all_cells_V": {"mean": -0.1, "standard_error": 0.067, "cells": 124, "mean_from_the_stack_with_no_layer": 0.153}, "r2SCAN": {"vacuum_step_hafnia_less_silica_eV": -1.257, "slab_gap_eV": 0.854, "highest_filled_state_shares": {"O": 0.92, "Si": 0.01, "Hf": 0.02, "Ce": 0.05, "Be": 0.01}, "lowest_empty_state_shares": {"O": 0.04, "Si": 0.0, "Hf": 0.0, "Ce": 0.96, "Be": 0.0}, "threshold_shift_V": -0.534, "largest_force_left_eV_per_angstrom": 1.034, "dopants": {"Be": {"effective_coordination_number": 3.5, "oxygen_bond_angstrom": 1.612, "share_of_its_oxygens_on_Si": 0.18, "share_of_its_oxygens_on_Hf": 0.71}, "Ce": {"effective_coordination_number": 4.25, "oxygen_bond_angstrom": 2.206, "share_of_its_oxygens_on_Si": 0.2, "share_of_its_oxygens_on_Hf": 0.7}}, "Si_O_Si_bridges": 43, "oxygens_on_one_Si": 10, "O_O_bonds": 0}, "structure_from_the_learned_potentials": {"cell_angstrom": [10.5, 10.5, 28.0], "elements": "O O Si O Si O Si O O O O Si O Si O O Si O O O O O O Si O O O O Si O O O Si Si Si O O Si O O Si O Si O O Si Si O O Si O Si Si O Si Si O O O O O O O O O O O Si O O Si Si Hf O O Hf O Hf Hf O O O O O O Hf O Hf O O O O O Hf Hf O Hf Hf O O Hf Hf O O Hf Hf Hf O O Hf O Hf O O O O O O Hf Hf O O O Hf O Hf O O O O O O O O O O O O Hf O O O Hf Hf O Ce Be O O O Be Be O O O O O Be Ce O Be Be", "tags": "111000110001001010101111110011110111101001001100010100001011100110110101222222112212222211212222122111211211212111222212121211211121111121121121111111111111111111", "positions_angstrom": [[6.475, 5.258, 10.421], [3.52, 5.614, 9.93], [0.571, 6.213, 10.81], [10.055, 2.446, 8.958], [4.059, 4.326, 6.008], [10.076, 6.903, 7.8], [3.367, 6.347, 11.384], [5.469, 1.828, 12.416], [9.13, 8.247, 5.921], [6.52, 6.773, 7.763], [8.006, 0.011, 5.853], [4.255, 8.91, 10.159], [5.602, 4.932, 5.942], [1.937, 6.441, 5.7], [1.116, 7.353, 9.762], [5.473, 0.71, 6.59], [8.074, 4.935, 18.087], [7.048, 4.171, 7.995], [7.156, 6.985, 12.246], [9.766, 10.467, 7.706], [9.088, 0.282, 10.108], [5.611, 8.111, 9.909], [3.398, 9.157, 8.789], [3.126, 0.255, 9.172], [4.869, 3.405, 9.411], [9.733, 6.677, 11.556], [3.003, 5.303, 5.162], [2.064, 6.485, 7.325], [9.155, 0.015, 11.688], [4.272, 4.772, 15.414], [2.157, 3.387, 9.325], [4.587, 5.881, 12.37], [3.913, 1.186, 6.434], [8.405, 7.581, 11.376], [6.434, 3.914, 9.559], [4.318, 0.062, 10.364], [1.831, 6.022, 11.84], [9.46, 9.825, 6.216], [7.636, 3.231, 13.178], [7.665, 1.368, 8.048], [1.809, 9.397, 5.957], [8.082, 7.773, 9.792], [6.841, 5.403, 6.939], [6.835, 9.361, 7.966], [8.805, 8.99, 12.078], [0.616, 3.327, 9.833], [6.793, 7.977, 8.822], [0.389, 10.054, 5.432], [3.007, 0.001, 5.725], [3.998, 2.012, 13.071], [3.948, 2.685, 5.716], [3.516, 4.235, 9.06], [1.074, 7.456, 8.161], [0.328, 6.162, 5.395], [9.141, 1.09, 8.722], [9.542, 6.713, 6.273], [7.173, 8.023, 14.872], [3.537, 4.511, 7.489], [2.755, 1.272, 12.271], [7.144, 2.754, 10.514], [0.151, 4.857, 10.018], [3.166, 1.264, 7.88], [1.465, 8.93, 7.52], [0.687, 2.612, 11.286], [3.504, 7.992, 11.267], [2.218, 7.992, 5.195], [0.212, 0.265, 12.178], [7.029, 2.21, 12.066], [8.254, 5.712, 6.16], [1.747, 0.549, 9.983], [6.946, 0.243, 7.096], [1.371, 1.158, 11.455], [9.858, 8.808, 22.401], [2.854, 2.311, 20.832], [8.103, 4.715, 22.827], [8.107, 0.901, 21.312], [9.852, 2.313, 20.829], [4.605, 0.901, 21.315], [4.57, 5.421, 17.349], [1.199, 1.228, 19.091], [2.855, 7.558, 20.815], [1.106, 9.953, 22.833], [1.012, 0.713, 15.499], [8.109, 9.957, 22.833], [9.856, 5.031, 21.013], [6.357, 8.81, 22.405], [6.355, 10.285, 21.023], [1.108, 6.146, 21.295], [6.714, 4.47, 17.262], [8.196, 3.648, 19.087], [4.603, 9.956, 22.838], [1.173, 4.211, 15.508], [9.861, 7.559, 20.813], [2.857, 3.564, 22.413], [6.356, 3.567, 22.408], [8.104, 2.271, 22.784], [2.885, 2.693, 18.726], [9.854, 3.565, 22.411], [9.858, 10.285, 21.017], [9.334, 4.805, 17.082], [9.389, 8.07, 15.173], [10.04, 8.123, 18.739], [4.608, 2.269, 22.789], [1.219, 9.017, 19.359], [6.28, 7.9, 18.645], [1.106, 0.9, 21.311], [9.901, 2.394, 18.692], [0.989, 6.471, 19.092], [1.106, 7.51, 22.771], [8.041, 0.033, 17.465], [1.106, 4.709, 22.829], [1.007, 5.331, 17.231], [3.754, 3.591, 13.396], [4.607, 6.508, 19.169], [6.356, 5.032, 21.007], [8.109, 7.516, 22.766], [6.351, 2.312, 20.828], [2.858, 5.029, 21.015], [2.849, 7.959, 18.712], [8.107, 6.15, 21.293], [4.607, 9.064, 18.828], [4.608, 4.713, 22.829], [7.944, 6.294, 18.977], [2.856, 8.807, 22.403], [0.868, 3.734, 18.597], [4.58, 0.03, 17.342], [1.102, 2.266, 22.786], [5.732, 7.042, 16.891], [8.11, 1.147, 19.212], [4.586, 1.257, 19.185], [6.358, 7.562, 20.814], [10.154, 7.283, 16.88], [2.828, 4.246, 17.374], [8.802, 6.204, 14.358], [3.328, 1.81, 16.988], [8.126, 8.882, 18.784], [4.61, 7.516, 22.766], [6.398, 9.384, 17.096], [6.31, 2.61, 18.748], [2.856, 10.284, 21.019], [2.546, 9.756, 17.454], [4.713, 3.808, 18.792], [4.607, 6.148, 21.294], [2.912, 3.26, 15.453], [10.24, 10.028, 17.733], [8.06, 4.353, 14.887], [7.168, 6.8, 13.909], [6.352, 5.391, 14.147], [2.76, 6.697, 17.147], [8.93, 9.982, 15.679], [4.776, 4.934, 13.858], [10.161, 0.457, 16.212], [3.703, 1.409, 14.551], [4.428, 9.308, 15.634], [7.979, 0.916, 12.302], [6.338, 1.366, 17.199], [9.341, 1.724, 16.9], [1.226, 10.266, 18.341], [2.329, 9.81, 14.997], [0.698, 8.514, 14.506], [5.966, 8.367, 15.849], [6.08, 5.97, 11.683]]}, "structure_after_r2SCAN": {"cell_angstrom": [10.5, 10.5, 28.0], "elements": "O O Si O Si O Si O O O O Si O Si O O Si O O O O O O Si O O O O Si O O O Si Si Si O O Si O O Si O Si O O Si Si O O Si O Si Si O Si Si O O O O O O O O O O O Si O O Si Si Hf O O Hf O Hf Hf O O O O O O Hf O Hf O O O O O Hf Hf O Hf Hf O O Hf Hf O O Hf Hf Hf O O Hf O Hf O O O O O O Hf Hf O O O Hf O Hf O O O O O O O O O O O O Hf O O O Hf Hf O Ce Be O O O Be Be O O O O O Be Ce O Be Be", "tags": "111000110001001010101111110011110111101001001100010100001011100110110101222222112212222211212222122111211211212111222212121211211121111121121121111111111111111111", "positions_angstrom": [[6.43, 5.303, 10.326], [3.464, 5.629, 9.9], [0.545, 6.246, 10.804], [10.055, 2.446, 8.958], [4.059, 4.326, 6.008], [10.076, 6.903, 7.8], [3.313, 6.378, 11.333], [5.34, 2.148, 12.317], [9.13, 8.247, 5.921], [6.52, 6.773, 7.763], [8.006, 0.011, 5.853], [4.258, 8.93, 10.15], [5.602, 4.932, 5.942], [1.937, 6.441, 5.7], [1.122, 7.368, 9.759], [5.473, 0.71, 6.59], [7.596, 5.69, 17.658], [7.048, 4.171, 7.995], [7.063, 7.074, 12.094], [9.766, 10.467, 7.706], [8.996, 0.248, 10.083], [5.598, 8.114, 9.893], [3.402, 9.202, 8.783], [3.126, 0.29, 9.191], [4.836, 3.408, 9.404], [9.713, 6.775, 11.514], [3.003, 5.303, 5.162], [2.064, 6.485, 7.325], [9.03, 0.094, 11.68], [3.788, 5.499, 14.915], [2.131, 3.392, 9.308], [4.575, 5.92, 12.272], [3.913, 1.186, 6.434], [8.37, 7.649, 11.341], [6.401, 3.935, 9.518], [4.305, 0.078, 10.395], [1.797, 6.057, 11.852], [9.46, 9.825, 6.216], [7.64, 3.403, 13.016], [7.665, 1.368, 8.048], [1.809, 9.397, 5.957], [8.11, 7.843, 9.752], [6.841, 5.403, 6.939], [6.835, 9.361, 7.966], [8.678, 9.061, 12.139], [0.607, 3.341, 9.847], [6.793, 7.977, 8.822], [0.389, 10.054, 5.432], [3.007, 0.001, 5.725], [3.901, 2.105, 13.114], [3.948, 2.685, 5.716], [3.487, 4.235, 9.056], [1.074, 7.456, 8.161], [0.328, 6.162, 5.395], [9.141, 1.09, 8.722], [9.542, 6.713, 6.273], [6.821, 8.45, 14.464], [3.537, 4.511, 7.489], [2.649, 1.146, 12.429], [7.141, 2.792, 10.433], [0.128, 4.869, 10.054], [3.166, 1.264, 7.88], [1.465, 8.93, 7.52], [0.713, 2.662, 11.321], [3.464, 8.011, 11.225], [2.218, 7.992, 5.195], [0.096, 0.321, 12.11], [6.946, 2.355, 12.006], [8.254, 5.712, 6.16], [1.764, 0.599, 10.016], [6.946, 0.243, 7.096], [1.324, 1.173, 11.485], [9.403, 9.611, 21.84], [2.4, 3.114, 20.272], [7.648, 5.518, 22.267], [7.652, 1.704, 20.752], [9.398, 3.116, 20.269], [4.15, 1.704, 20.755], [4.154, 6.15, 16.884], [0.806, 2.009, 18.566], [2.4, 8.362, 20.255], [0.651, 10.756, 22.272], [0.679, 1.285, 14.849], [7.654, 10.76, 22.273], [9.402, 5.834, 20.452], [5.902, 9.612, 21.844], [5.9, 11.088, 20.463], [0.653, 6.949, 20.735], [6.196, 5.186, 16.956], [7.816, 4.371, 18.584], [4.148, 10.759, 22.278], [0.482, 4.968, 15.018], [9.406, 8.362, 20.252], [2.402, 4.367, 21.853], [5.901, 4.37, 21.848], [7.649, 3.074, 22.224], [2.399, 3.506, 18.177], [9.4, 4.368, 21.851], [9.403, 11.088, 20.456], [8.858, 5.667, 16.643], [8.953, 8.702, 14.645], [9.585, 8.98, 18.241], [4.153, 3.072, 22.228], [0.79, 9.846, 18.732], [5.856, 8.693, 18.092], [0.651, 1.703, 20.751], [9.464, 3.016, 18.11], [0.461, 7.243, 18.598], [0.651, 8.313, 22.211], [7.566, 0.831, 16.773], [0.652, 5.512, 22.268], [0.511, 6.221, 16.842], [3.208, 3.573, 13.25], [4.134, 7.314, 18.622], [5.901, 5.835, 20.447], [7.654, 8.32, 22.206], [5.896, 3.114, 20.268], [2.403, 5.832, 20.454], [2.486, 8.835, 18.15], [7.652, 6.952, 20.733], [4.235, 9.86, 18.243], [4.153, 5.516, 22.269], [7.486, 7.068, 18.509], [2.401, 9.61, 21.843], [0.356, 4.468, 18.046], [4.176, 0.857, 16.57], [0.647, 3.069, 22.225], [5.39, 7.706, 16.447], [7.664, 1.895, 18.596], [4.115, 2.074, 18.549], [5.903, 8.365, 20.254], [9.709, 8.125, 16.444], [2.293, 5.136, 16.853], [8.665, 6.717, 14.066], [2.738, 2.713, 16.372], [7.68, 9.702, 18.132], [4.155, 8.319, 22.206], [5.955, 10.162, 16.381], [5.841, 3.389, 18.195], [2.401, 11.087, 20.459], [2.172, 10.622, 16.893], [4.191, 4.592, 18.295], [4.152, 6.951, 20.734], [2.249, 4.111, 14.981], [9.789, 11.058, 17.185], [8.432, 4.679, 14.568], [7.018, 7.032, 13.787], [6.356, 5.62, 14.138], [2.242, 7.569, 16.63], [8.574, 10.697, 15.077], [4.883, 5.559, 13.822], [9.823, 1.182, 15.581], [4.032, 1.398, 14.541], [3.916, 9.466, 15.164], [7.815, 0.988, 12.243], [5.925, 2.167, 16.622], [8.865, 2.648, 16.148], [0.836, 11.111, 17.742], [1.936, 10.092, 14.552], [0.346, 8.837, 14.102], [5.514, 8.923, 15.326], [6.06, 6.028, 11.56]]}, "run_times": ["melt and quench of 2 cells with the learned potential PET-MAD, 64 runs (162 atoms): 1,854 to 4,591 s each on 4 vCPUs (AMD EPYC, Intel Xeon).", "r²SCAN relaxation, 128 runs (162 atoms): 320 to 6,192 s each on 16 vCPUs (AMD EPYC, Intel Xeon).", "HSE06 single point, 4 runs (162 atoms): 455 to 1,738 s each on 16 vCPUs (AMD EPYC, Intel Xeon)."]}